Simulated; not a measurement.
{"material": "amorphous Mg₀.₅Sr₀.₅O₀.₆₁N₀.₂₆ on GaN", "family": "amorphous insulators on GaN and silicon carbide", "design": {"channel": "GaN", "host": "Mg", "guest": "Sr", "share": 0.5, "nitrogen": 0.3}, "what": "one cell of amorphous Mg₀.₅Sr₀.₅O₀.₆₁N₀.₂₆", "formula": "Mg31Sr31N16O38", "method": "Quenched from the melt with the learned potential PET-MAD, which also gave the vibrations, and relaxed with its cell in r²SCAN (our DFT code). The gap with vibrations is from one snapshot, so its difference from the gap at rest is noisy. A gap is at Γ. It passes over one filled level for every 20 anions, and up to as many empty ones that are spread over fewer than ten atoms. The optical permittivity is from r²SCAN in VASP.", "check_against_measurements": {"summary": "Barriers for holes were compared with 18 photoemission values from three groups, mostly of simple oxides on GaN. A change of insulator within one group's values was 0.63 eV off, against 1.03 eV for predicting no change, but among the metal oxides alone it was hardly better than predicting no change. Barriers for electrons failed the same check (1.6 eV off, no better than no change), and oxynitrides, the interface's own dipole and the other properties are unchecked.", "properties": {"barrier for holes": {"bar": "missed, with an error in a change of 0.63 eV, where 0.5 was allowed and predicting no change gives 1.03", "least_change_taken_as_resolved": "0.65 eV"}}, "failed": {"barrier for electrons": "an error in a change of 1.63 eV, against a bar of 0.50 and 1.60 for predicting no change"}}, "caveats": ["By our own rule, a cell is partly crystallised if its cations' strongest Bragg peak is over half a perfect crystal's. Glassy ones have 0.15 to 0.4 of it, and some lie between.", "The hybrid's gaps of these glasses can miss those of real films by about 2 eV either way. Silica's is 9.9 eV against a measured 8.9 (Afanas'ev and Stesmans, 2000), and MgO's barriers on GaN are 2.3 eV for holes and 0.1 for electrons, against a measured 1.2 and 2.8 (Supardan and colleagues, 2019)."], "caution": "Some of these results are doubtful; see the notes after them.", "quench_ps": 13.8, "partly_crystallised": false, "density_g_cm3": 3.767, "optical_permittivity_zz": 3.974, "gap_ev": {"r2scan": 1.428, "hse06": 2.095, "dielectric_dependent_pbe0": 2.809, "dielectric_dependent_pbe0_with_vibrations": 2.553}, "cations": {"Mg": {"anions_around": 3.903, "median_bond_angstrom": 2.035}, "Sr": {"anions_around": 5.194, "median_bond_angstrom": 2.577}}, "largest_force_left_ev_angstrom": 0.04, "structure_from_learned_potential": {"lattice_angstrom": [[12.461, 0.0, 0.0], [0.0, 12.461, 0.0], [0.0, 0.0, 12.461]], "sites_fractional": [["N", 0.7707, 0.3267, 0.0401], ["Mg", 0.2998, 0.5757, 0.2838], ["N", 0.3096, 0.4586, 0.3976], ["O", 0.1362, 0.5923, 0.2792], ["Mg", 0.0675, 0.1391, 0.4532], ["O", 0.9169, 0.9641, 0.1129], ["Sr", 0.728, 0.5528, 0.6709], ["Sr", 0.8171, 0.8093, 0.1785], ["Mg", 0.4218, 0.9757, 0.7232], ["Sr", 0.8936, 0.5202, 0.0479], ["O", 0.6586, 0.1991, 0.5762], ["Mg", 0.2848, 0.8337, 0.1853], ["O", 0.6165, 0.4525, 0.2222], ["Sr", 0.2313, 0.8366, 0.4588], ["O", 0.6831, 0.7025, 0.3183], ["Sr", 0.571, 0.1208, 0.261], ["Mg", 0.4962, 0.0956, 0.9209], ["Mg", 0.6387, 0.0248, 0.0611], ["N", 0.3526, 0.4657, 0.1378], ["Sr", 0.172, 0.5498, 0.0938], ["N", 0.3492, 0.9694, 0.5747], ["N", 0.0845, 0.9808, 0.5168], ["Sr", 0.1371, 0.544, 0.4697], ["Sr", 0.9026, 0.9556, 0.9237], ["O", 0.4482, 0.6652, 0.9559], ["Sr", 0.0937, 0.0041, 0.1731], ["Sr", 0.233, 0.3174, 0.6718], ["N", 0.4362, 0.2404, 0.3487], ["Mg", 0.3089, 0.1665, 0.8292], ["O", 0.2598, 0.3089, 0.864], ["Sr", 0.5562, 0.3327, 0.0682], ["Mg", 0.3639, 0.0843, 0.1017], ["N", 0.4969, 0.7408, 0.5232], ["Sr", 0.153, 0.3059, 0.2773], ["O", 0.5586, 0.4387, 0.8885], ["O", 0.1662, 0.7153, 0.5998], ["O", 0.2212, 0.8297, 0.0383], ["Mg", 0.6179, 0.6595, 0.4555], ["Sr", 0.2052, 0.952, 0.8859], ["N", 0.5237, 0.1382, 0.0725], ["Sr", 0.1433, 0.2531, 0.0125], ["Mg", 0.6229, 0.7713, 0.6483], ["Mg", 0.9359, 0.0391, 0.5789], ["O", 0.2278, 0.1503, 0.164], ["Mg", 0.717, 0.6368, 0.9161], ["Mg", 0.8357, 0.2287, 0.9237], ["Sr", 0.4765, 0.1387, 0.5435], ["O", 0.8437, 0.5028, 0.2364], ["O", 0.4583, 0.1303, 0.7693], ["Sr", 0.3553, 0.7475, 0.6659], ["O", 0.0561, 0.4027, 0.1285], ["Mg", 0.0542, 0.7261, 0.2524], ["O", 0.5673, 0.9204, 0.6794], ["O", 0.7232, 0.6493, 0.071], ["Mg", 0.7569, 0.3667, 0.2012], ["Mg", 0.3983, 0.382, 0.269], ["O", 0.5567, 0.9984, 0.4199], ["O", 0.9156, 0.0101, 0.7302], ["O", 0.6447, 0.0024, 0.9094], ["O", 0.853, 0.9356, 0.4909], ["Mg", 0.711, 0.5839, 0.2166], ["Mg", 0.314, 0.7388, 0.9378], ["O", 0.3701, 0.712, 0.2386], ["Mg", 0.9916, 0.8954, 0.4092], ["Mg", 0.7156, 0.3978, 0.8983], ["N", 0.3651, 0.5539, 0.7367], ["N", 0.0038, 0.4048, 0.3948], ["O", 0.4142, 0.3207, 0.5926], ["Sr", 0.5293, 0.8469, 0.2869], ["Sr", 0.1711, 0.5852, 0.7444], ["O", 0.6683, 0.9454, 0.1872], ["Sr", 0.6149, 0.3465, 0.4098], ["O", 0.0428, 0.8351, 0.8603], ["Mg", 0.0217, 0.1204, 0.7799], ["Mg", 0.9889, 0.3579, 0.5467], ["N", 0.9295, 0.199, 0.5381], ["Sr", 0.4346, 0.5218, 0.5483], ["Sr", 0.7031, 0.0595, 0.7344], ["Sr", 0.3091, 0.083, 0.3409], ["O", 0.0862, 0.4336, 0.649], ["Mg", 0.8034, 0.7932, 0.4422], ["O", 0.1814, 0.1137, 0.7424], ["Mg", 0.0019, 0.4858, 0.2575], ["Mg", 0.4957, 0.9032, 0.5293], ["O", 0.3343, 0.0761, 0.9486], ["Mg", 0.335, 0.31, 0.4575], ["N", 0.9823, 0.1518, 0.9352], ["Mg", 0.9077, 0.2646, 0.3738], ["O", 0.0085, 0.6827, 0.0995], ["O", 0.1508, 0.8566, 0.2801], ["N", 0.6317, 0.6876, 0.79], ["O", 0.0174, 0.1566, 0.3015], ["Mg", 0.7948, 0.2709, 0.6209], ["Sr", 0.5475, 0.3072, 0.7324], ["O", 0.3636, 0.8585, 0.8256], ["Mg", 0.0902, 0.7487, 0.9825], ["O", 0.2157, 0.1973, 0.4892], ["O", 0.7421, 0.7075, 0.5549], ["O", 0.1927, 0.6352, 0.9249], ["N", 0.7621, 0.2807, 0.7857], ["Sr", 0.8763, 0.1513, 0.1554], ["O", 0.3772, 0.9618, 0.2091], ["N", 0.9335, 0.7513, 0.358], ["Mg", 0.2125, 0.0549, 0.5943], ["O", 0.8536, 0.4226, 0.6009], ["O", 0.8135, 0.5244, 0.8659], ["Mg", 0.5052, 0.5893, 0.8234], ["Sr", 0.4925, 0.6051, 0.1289], ["Sr", 0.7398, 0.079, 0.437], ["O", 0.6286, 0.5095, 0.5043], ["Sr", 0.933, 0.406, 0.7744], ["Sr", 0.5481, 0.8304, 0.8915], ["Sr", 0.3501, 0.4649, 0.9228], ["Sr", 0.0153, 0.8313, 0.6672], ["Sr", 0.8432, 0.5452, 0.4322], ["N", 0.7589, 0.2362, 0.3054]]}, "structure_after_r2scan": {"lattice_angstrom": [[12.317, -0.241, 0.065], [-0.241, 12.149, -0.269], [0.065, -0.269, 12.683]], "sites_fractional": [["N", 0.7557, 0.3098, 0.0414], ["Mg", 0.2994, 0.5703, 0.276], ["N", 0.3183, 0.467, 0.3959], ["O", 0.1357, 0.5732, 0.2696], ["Mg", 0.0749, 0.1455, 0.4627], ["O", 0.9044, 0.972, 0.1069], ["Sr", 0.7437, 0.5631, 0.6801], ["Sr", 0.795, 0.8177, 0.1646], ["Mg", 0.4288, 0.987, 0.722], ["Sr", 0.8813, 0.5178, 0.0567], ["O", 0.656, 0.2003, 0.5688], ["Mg", 0.2759, 0.8375, 0.1885], ["O", 0.5976, 0.4434, 0.2316], ["Sr", 0.2393, 0.834, 0.4651], ["O", 0.7007, 0.7113, 0.3288], ["Sr", 0.5499, 0.1061, 0.2494], ["Mg", 0.4467, 0.0998, 0.9205], ["Mg", 0.6473, 0.0459, 0.0457], ["N", 0.3517, 0.4616, 0.1374], ["Sr", 0.1626, 0.5309, 0.0898], ["N", 0.3567, 0.967, 0.5789], ["N", 0.0946, 0.98, 0.5125], ["Sr", 0.1332, 0.5573, 0.4675], ["Sr", 0.9, 0.9495, 0.9173], ["O", 0.4534, 0.6812, 0.9566], ["Sr", 0.0794, 0.9983, 0.1747], ["Sr", 0.2547, 0.3579, 0.6694], ["N", 0.4315, 0.2369, 0.34], ["Mg", 0.2843, 0.1793, 0.82], ["O", 0.2406, 0.3262, 0.8559], ["Sr", 0.5429, 0.3306, 0.062], ["Mg", 0.3445, 0.0825, 0.102], ["N", 0.507, 0.7378, 0.5367], ["Sr", 0.165, 0.3153, 0.2746], ["O", 0.5719, 0.4612, 0.8955], ["O", 0.1777, 0.7205, 0.6076], ["O", 0.2171, 0.8482, 0.042], ["Mg", 0.6335, 0.6684, 0.4659], ["Sr", 0.1943, 0.9506, 0.8728], ["N", 0.5085, 0.1278, 0.0588], ["Sr", 0.1432, 0.2408, 0.0061], ["Mg", 0.6316, 0.7775, 0.6586], ["Mg", 0.9399, 0.0272, 0.5632], ["O", 0.2144, 0.1477, 0.1658], ["Mg", 0.6919, 0.6085, 0.9251], ["Mg", 0.8063, 0.1932, 0.9176], ["Sr", 0.469, 0.138, 0.5251], ["O", 0.835, 0.4944, 0.2423], ["O", 0.4382, 0.1438, 0.7759], ["Sr", 0.3637, 0.7544, 0.6762], ["O", 0.0389, 0.3788, 0.1329], ["Mg", 0.0535, 0.7089, 0.26], ["O", 0.5734, 0.9283, 0.6863], ["O", 0.7079, 0.634, 0.0823], ["Mg", 0.7417, 0.3553, 0.2041], ["Mg", 0.4235, 0.3925, 0.2696], ["O", 0.5595, 0.9905, 0.4131], ["O", 0.9157, 0.9916, 0.7117], ["O", 0.7205, 0.0311, 0.9115], ["O", 0.8654, 0.9359, 0.4492], ["Mg", 0.7042, 0.5775, 0.2313], ["Mg", 0.32, 0.7575, 0.9506], ["O", 0.3642, 0.7164, 0.2348], ["Mg", 0.015, 0.8843, 0.4018], ["Mg", 0.7183, 0.3846, 0.9004], ["N", 0.3634, 0.5543, 0.7364], ["N", 0.0047, 0.4019, 0.4019], ["O", 0.4347, 0.3305, 0.5787], ["Sr", 0.5228, 0.8432, 0.2815], ["Sr", 0.1602, 0.6043, 0.7555], ["O", 0.6369, 0.9212, 0.1388], ["Sr", 0.6157, 0.3386, 0.422], ["O", 0.0469, 0.8086, 0.8531], ["Mg", 0.0145, 0.1148, 0.7675], ["Mg", 0.9923, 0.3607, 0.5534], ["N", 0.9299, 0.1943, 0.5433], ["Sr", 0.4448, 0.5334, 0.5457], ["Sr", 0.7215, 0.0598, 0.7239], ["Sr", 0.2795, 0.0845, 0.3365], ["O", 0.0877, 0.4448, 0.6556], ["Mg", 0.8228, 0.7815, 0.437], ["O", 0.1717, 0.1002, 0.7402], ["Mg", 0.9926, 0.4693, 0.2624], ["Mg", 0.506, 0.9016, 0.5321], ["O", 0.2919, 0.106, 0.9528], ["Mg", 0.3409, 0.3166, 0.4522], ["N", 0.9725, 0.1527, 0.92], ["Mg", 0.9142, 0.2555, 0.3768], ["O", 0.0099, 0.6782, 0.1054], ["O", 0.1414, 0.8564, 0.2845], ["N", 0.6402, 0.6969, 0.799], ["O", 0.0311, 0.1549, 0.3123], ["Mg", 0.795, 0.2705, 0.6202], ["Sr", 0.553, 0.306, 0.7257], ["O", 0.378, 0.8836, 0.8409], ["Mg", 0.0919, 0.7455, 0.9885], ["O", 0.2269, 0.2026, 0.5015], ["O", 0.7571, 0.723, 0.566], ["O", 0.2039, 0.6365, 0.9382], ["N", 0.756, 0.2697, 0.7828], ["Sr", 0.8988, 0.1828, 0.1388], ["O", 0.3735, 0.9693, 0.2155], ["N", 0.9704, 0.7165, 0.4026], ["Mg", 0.2177, 0.0557, 0.5965], ["O", 0.8575, 0.4229, 0.6121], ["O", 0.8154, 0.517, 0.8754], ["Mg", 0.5034, 0.6013, 0.8192], ["Sr", 0.492, 0.6107, 0.1208], ["Sr", 0.7417, 0.0772, 0.4276], ["O", 0.6461, 0.515, 0.5045], ["Sr", 0.9367, 0.387, 0.7867], ["Sr", 0.5683, 0.8473, 0.9055], ["Sr", 0.3451, 0.4789, 0.9218], ["Sr", 0.0082, 0.8175, 0.6533], ["Sr", 0.8488, 0.5338, 0.442], ["N", 0.7627, 0.231, 0.3038]]}, "notes_on_the_results": {"known_limit": "Against 12 measured cases on GaN and SiC, ten of this method's conduction edges were within about 0.8 eV, as often high as low. MgO's was about 3 eV too low, and that of an oxide of Al and Ti 1.5 eV too high. So a change in the barrier for electrons between insulators was no better than predicting none. "}, "run_times": ["r²SCAN and HSE06 on the channel's crystal in our DFT code (4 atoms): 11 s on 16 vCPUs (Intel Xeon).", "melt, quench and vibrations of the glass with PET-MAD, 6 runs (116 atoms): 2,055 to 2,595 s each on 4 vCPUs (AMD EPYC).", "r²SCAN relaxation of the glass in our DFT code, 6 runs (116 atoms): 196 to 505 s each on 16 vCPUs (AMD EPYC, Intel Xeon).", "levels of the glass in our DFT code, once with HSE06 and twice with dielectric-dependent PBE0, 5 runs (116 atoms): 352 to 1,604 s each on 16 vCPUs (AMD EPYC, Intel Xeon).", "melt and quench of the insulator on the channel with PET-MAD, 10 runs (303 atoms): 872 to 2,038 s each on 16 vCPUs (AMD EPYC, Intel Xeon).", "r²SCAN relaxation of the stack in our DFT code, 10 runs (393 atoms): 488 to 1,512 s each on 16 vCPUs (AMD EPYC, Intel Xeon)."]}